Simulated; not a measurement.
{"material": "Si₀.₁₂₅Ge₀.₈₇₅/Zn₀.₀₆₂₅Mg₀.₉₃₇₅S on Ge(110)", "family": "junctions between semiconductors of different families", "design": {"substrate": "Ge", "face": "110", "first": "Si0.125Ge0.875", "second": "Zn0.0625Mg0.9375S"}, "junction": "Si₀.₁₂₅Ge₀.₈₇₅/Zn₀.₀₆₂₅Mg₀.₉₃₇₅S on Ge(110)", "substrate": "Ge", "face": "110", "method": "VASP. Each layer is strained to the substrate's lattice and relaxed in r²SCAN+rVV10. Its band edges are HSE06's, plus the shift that spin–orbit coupling gives the valence edge in r²SCAN. A superlattice of the two, relaxed in r²SCAN, lines them up. An alloy's conduction edge is the centre of its lowest unfolded valley. Its valence edge comes from the centre of its cell's three top levels, split again by the standard three-band formula, with its parents' calculated splitting under this strain and the cell's own strength of spin–orbit coupling.", "check_against_measurements": {"summary": "Against 14 measured junctions between families, the barrier for holes missed by 0.38 eV on average and by up to 0.75. Ten have germanium or its tin alloy as one side, six of them from one laboratory, and all ten steps came out too large in size. Only two join a III–V to a II–VI, and both came out about 0.2 eV too small. The other two, with silicon and copper chloride, came out 0.6 eV too small, and silicon-rich layers were left out of these rules after that was seen. Ten were measured on (001), where the offset depends on the interface's make-up, and all were calculated on (110). Barriers for electrons missed by 0.34 on average, their changes were no better than predicting none, and the gaps weren't scored.", "properties": {"barrier for holes": {"bar": "missed, with values 0.38 eV off on average against a bar of 0.34, though its error in a change is 0.17 where predicting no change has 0.49", "least_change_taken_as_resolved": "0.65 eV"}}, "failed": {"barrier for electrons": "an error in a change of 0.34 eV, against a bar of 0.17 and 0.33 for predicting no change"}}, "limits": "The atoms are at rest and the interfaces abrupt. Each layer is taken as coherent and uniform, whether or not it could be grown so. This method's gaps are mostly too small, by up to about 0.3 eV in cubic III–V compounds, 0.5 in cubic II–VI ones and 0.9 in ZnO, so it can close a narrow gap that is really open. Real interfaces between families mix and dope each other, which is left out. Against the centre of the top levels in cells of 256 atoms, in r²SCAN without spin–orbit coupling, an alloy's valence edge was mostly within 0.04 eV, but up to 0.12 too low in alloys of very unlike anions, whose highest, partly localised level lay up to 0.18 above it. The small cell also mixes the valleys, so the conduction edge can lie 0.3 eV above the cell's lowest level, and is then uncertain by about 0.1.", "definition": "A barrier is the step in energy that a carrier meets in passing from the first layer into the second, as the mean of the superlattice's two interfaces. For electrons it is the second layer's conduction edge less the first's, and for holes the first layer's valence edge less the second's.", "barriers_eV": {"HSE06": {"electrons": 0.464, "holes": 3.088}, "HSE06 with spin–orbit coupling": {"electrons": 0.464, "holes": 3.142}}, "alignment_as_calculated": "of type I, with both carriers in the first layer, though its smaller barrier is near enough to zero for the method's error to change the type", "first_layer": {"material": "Si0.125Ge0.875", "cell": "one special quasirandom structure of 32 atoms", "unstrained_a_by_Vegards_law_A": 5.623, "mean_strain_in_plane_percent": 0.48, "strain_along_growth_axis_percent": -0.28, "mean_tensile_stress_in_plane_GPa": 0.9, "mean_bond_lengths_A": {"Ge–Ge": 2.45, "Si–Ge": 2.412, "Si–Si": 2.372}, "band_gap_eV": {"HSE06": 0.837, "HSE06 with spin–orbit coupling": 0.767}, "HSE06_valleys_above_conduction_edge_eV": {"L": [0.02, 0.0, 0.09, 0.09], "Δ": [0.16, 0.16, 0.18], "X": [0.32, 0.29, 0.28], "Γ": [0.31]}, "splitting_of_top_two_valence_bands_from_its_parents_under_this_strain_eV": 0.04, "small_cells_own_highest_level_above_the_valence_edge_eV": 0.006, "structure_before_relaxing": {"cell_A": [[7.99, 0.0, 0.0], [0.0, 11.3, 0.0], [0.0, 0.0, 7.929]], "symbols": ["Si", "Si", "Ge", "Ge", "Ge", "Ge", "Ge", "Si", "Ge", "Ge", "Ge", "Ge", "Ge", "Ge", "Ge", "Si", "Ge", "Ge", "Ge", "Ge", "Ge", "Ge", "Ge", "Ge", "Ge", "Ge", "Ge", "Ge", "Ge", "Ge", "Ge", "Ge"], "positions_A": [[0.0, 0.0, 0.991], [0.0, 1.412, 2.973], [1.998, 2.825, 2.973], [1.998, 4.238, 0.991], [0.0, 0.0, 4.956], [0.0, 1.412, 6.938], [1.998, 2.825, 6.938], [1.998, 4.238, 4.956], [0.0, 5.65, 0.991], [0.0, 7.062, 2.973], [1.998, 8.475, 2.973], [1.998, 9.888, 0.991], [0.0, 5.65, 4.956], [0.0, 7.062, 6.938], [1.998, 8.475, 6.938], [1.998, 9.888, 4.956], [3.995, 0.0, 0.991], [3.995, 1.412, 2.973], [5.993, 2.825, 2.973], [5.993, 4.238, 0.991], [3.995, 0.0, 4.956], [3.995, 1.412, 6.938], [5.993, 2.825, 6.938], [5.993, 4.238, 4.956], [3.995, 5.65, 0.991], [3.995, 7.062, 2.973], [5.993, 8.475, 2.973], [5.993, 9.888, 0.991], [3.995, 5.65, 4.956], [3.995, 7.062, 6.938], [5.993, 8.475, 6.938], [5.993, 9.888, 4.956]]}, "structure_after_relaxing": {"cell_A": [[7.99, 0.0, 0.0], [0.0, 11.3, 0.0], [0.0, 0.0, 7.93]], "symbols": ["Si", "Si", "Ge", "Ge", "Ge", "Ge", "Ge", "Si", "Ge", "Ge", "Ge", "Ge", "Ge", "Ge", "Ge", "Si", "Ge", "Ge", "Ge", "Ge", "Ge", "Ge", "Ge", "Ge", "Ge", "Ge", "Ge", "Ge", "Ge", "Ge", "Ge", "Ge"], "positions_A": [[0.005, 0.026, 1.017], [0.008, 1.393, 2.956], [1.965, 2.816, 2.996], [1.993, 4.234, 0.995], [0.028, -0.003, 4.929], [0.009, 1.393, 6.957], [1.991, 2.84, 6.915], [1.989, 4.227, 4.951], [0.005, 5.654, 0.991], [0.009, 7.066, 2.982], [1.994, 8.502, 2.997], [1.966, 9.92, 0.996], [0.028, 5.624, 4.956], [0.009, 7.066, 6.93], [1.989, 8.508, 6.917], [1.993, 9.896, 4.952], [3.99, 0.004, 0.992], [3.986, 1.416, 2.982], [6.024, 2.786, 2.974], [5.997, 4.233, 0.995], [3.967, -0.025, 4.956], [3.985, 1.416, 6.931], [5.997, 2.809, 6.938], [6.002, 4.227, 4.952], [3.99, 5.648, 0.995], [3.986, 7.071, 2.978], [5.997, 8.472, 2.975], [6.024, 9.919, 0.996], [3.968, 5.618, 4.952], [3.986, 7.072, 6.934], [6.002, 8.478, 6.939], [5.997, 9.896, 4.953]]}}, "second_layer": {"material": "Zn0.0625Mg0.9375S", "cell": "one special quasirandom structure of 32 atoms", "unstrained_a_by_Vegards_law_A": 5.63, "mean_strain_in_plane_percent": 0.36, "strain_along_growth_axis_percent": -0.29, "mean_tensile_stress_in_plane_GPa": 0.3, "mean_bond_lengths_A": {"Mg–S": 2.447, "Zn–S": 2.364}, "band_gap_eV": {"HSE06": 4.39, "HSE06 with spin–orbit coupling": 4.373}, "HSE06_valleys_above_conduction_edge_eV": {"Γ": [0.0], "X": [0.38, 0.38, 0.39], "Δ": [0.59, 0.59, 0.59], "L": [1.67, 1.67, 1.7, 1.7]}, "splitting_of_top_two_valence_bands_from_its_parents_under_this_strain_eV": 0.024, "small_cells_own_highest_level_above_the_valence_edge_eV": 0.004, "structure_before_relaxing": {"cell_A": [[7.99, 0.0, 0.0], [0.0, 11.3, 0.0], [0.0, 0.0, 7.945]], "symbols": ["Zn", "S", "Mg", "S", "Mg", "S", "Mg", "S", "Mg", "S", "Mg", "S", "Mg", "S", "Mg", "S", "Mg", "S", "Mg", "S", "Mg", "S", "Mg", "S", "Mg", "S", "Mg", "S", "Mg", "S", "Mg", "S"], "positions_A": [[0.0, 0.0, 0.993], [0.0, 1.412, 2.979], [1.998, 2.825, 2.979], [1.998, 4.238, 0.993], [0.0, 0.0, 4.966], [0.0, 1.412, 6.952], [1.998, 2.825, 6.952], [1.998, 4.238, 4.966], [0.0, 5.65, 0.993], [0.0, 7.062, 2.979], [1.998, 8.475, 2.979], [1.998, 9.888, 0.993], [0.0, 5.65, 4.966], [0.0, 7.062, 6.952], [1.998, 8.475, 6.952], [1.998, 9.888, 4.966], [3.995, 0.0, 0.993], [3.995, 1.412, 2.979], [5.993, 2.825, 2.979], [5.993, 4.238, 0.993], [3.995, 0.0, 4.966], [3.995, 1.412, 6.952], [5.993, 2.825, 6.952], [5.993, 4.238, 4.966], [3.995, 5.65, 0.993], [3.995, 7.062, 2.979], [5.993, 8.475, 2.979], [5.993, 9.888, 0.993], [3.995, 5.65, 4.966], [3.995, 7.062, 6.952], [5.993, 8.475, 6.952], [5.993, 9.888, 4.966]]}, "structure_after_relaxing": {"cell_A": [[7.99, 0.0, 0.0], [0.0, 11.3, 0.0], [0.0, 0.0, 7.939]], "symbols": ["Zn", "S", "Mg", "S", "Mg", "S", "Mg", "S", "Mg", "S", "Mg", "S", "Mg", "S", "Mg", "S", "Mg", "S", "Mg", "S", "Mg", "S", "Mg", "S", "Mg", "S", "Mg", "S", "Mg", "S", "Mg", "S"], "positions_A": [[0.0, 0.006, 0.992], [-0.0, 1.366, 2.923], [1.995, 2.798, 2.952], [2.002, 4.246, 0.992], [-0.0, -0.014, 4.962], [0.0, 1.367, 7.001], [1.995, 2.8, 6.969], [1.992, 4.211, 4.96], [-0.0, 5.643, 0.992], [-0.0, 7.07, 2.975], [1.99, 8.497, 2.955], [1.942, 9.954, 0.992], [-0.0, 5.637, 4.962], [-0.0, 7.07, 6.949], [1.99, 8.497, 6.968], [1.998, 9.888, 4.962], [3.995, 0.004, 0.993], [3.995, 1.407, 2.98], [5.995, 2.798, 2.953], [5.988, 4.246, 0.992], [3.995, -0.015, 4.963], [3.995, 1.408, 6.945], [5.995, 2.799, 6.97], [5.998, 4.211, 4.961], [3.995, 5.662, 0.993], [3.995, 7.088, 2.975], [6.0, 8.497, 2.956], [6.048, 9.954, 0.993], [3.995, 5.635, 4.962], [3.995, 7.087, 6.95], [6.0, 8.497, 6.968], [5.992, 9.888, 4.962]]}}, "superlattice_before_relaxing": {"cell_A": [[7.99, 0.0, 0.0], [0.0, 11.3, 0.0], [0.0, 0.0, 31.738]], "symbols": ["Si", "Si", "Ge", "Ge", "Ge", "Ge", "Ge", "Si", "Ge", "Ge", "Ge", "Ge", "Ge", "Ge", "Ge", "Si", "Ge", "Ge", "Ge", "Ge", "Ge", "Ge", "Ge", "Ge", "Ge", "Ge", "Ge", "Ge", "Ge", "Ge", "Ge", "Ge", "Si", "Si", "Ge", "Ge", "Ge", "Ge", "Ge", "Si", "Ge", "Ge", "Ge", "Ge", "Ge", "Ge", "Ge", "Si", "Ge", "Ge", "Ge", "Ge", "Ge", "Ge", "Ge", "Ge", "Ge", "Ge", "Ge", "Ge", "Ge", "Ge", "Ge", "Ge", "Zn", "S", "Mg", "S", "Mg", "S", "Mg", "S", "Mg", "S", "Mg", "S", "Mg", "S", "Mg", "S", "Mg", "S", "Mg", "S", "Mg", "S", "Mg", "S", "Mg", "S", "Mg", "S", "Mg", "S", "Mg", "S", "Zn", "S", "Mg", "S", "Mg", "S", "Mg", "S", "Mg", "S", "Mg", "S", "Mg", "S", "Mg", "S", "Mg", "S", "Mg", "S", "Mg", "S", "Mg", "S", "Mg", "S", "Mg", "S", "Mg", "S", "Mg", "S"], "positions_A": [[0.005, 0.026, 1.017], [0.008, 1.393, 2.956], [1.965, 2.816, 2.996], [1.993, 4.234, 0.995], [0.028, 11.297, 4.929], [0.009, 1.393, 6.957], [1.991, 2.84, 6.915], [1.989, 4.227, 4.951], [0.005, 5.654, 0.991], [0.009, 7.066, 2.982], [1.994, 8.502, 2.997], [1.966, 9.92, 0.996], [0.028, 5.624, 4.956], [0.009, 7.066, 6.93], [1.989, 8.508, 6.917], [1.993, 9.896, 4.952], [3.99, 0.004, 0.992], [3.986, 1.416, 2.982], [6.024, 2.786, 2.974], [5.997, 4.233, 0.995], [3.967, 11.275, 4.956], [3.985, 1.416, 6.931], [5.997, 2.809, 6.938], [6.002, 4.227, 4.952], [3.99, 5.648, 0.995], [3.986, 7.071, 2.978], [5.997, 8.472, 2.975], [6.024, 9.919, 0.996], [3.968, 5.618, 4.952], [3.986, 7.072, 6.934], [6.002, 8.478, 6.939], [5.997, 9.896, 4.953], [0.005, 0.026, 8.947], [0.008, 1.393, 10.886], [1.965, 2.816, 10.926], [1.993, 4.234, 8.925], [0.028, 11.297, 12.859], [0.009, 1.393, 14.887], [1.991, 2.84, 14.845], [1.989, 4.227, 12.881], [0.005, 5.654, 8.921], [0.009, 7.066, 10.912], [1.994, 8.502, 10.927], [1.966, 9.92, 8.926], [0.028, 5.624, 12.886], [0.009, 7.066, 14.86], [1.989, 8.508, 14.847], [1.993, 9.896, 12.882], [3.99, 0.004, 8.922], [3.986, 1.416, 10.912], [6.024, 2.786, 10.904], [5.997, 4.233, 8.925], [3.967, 11.275, 12.886], [3.985, 1.416, 14.861], [5.997, 2.809, 14.868], [6.002, 4.227, 12.882], [3.99, 5.648, 8.925], [3.986, 7.071, 10.908], [5.997, 8.472, 10.905], [6.024, 9.919, 8.926], [3.968, 5.618, 12.882], [3.986, 7.072, 14.864], [6.002, 8.478, 14.869], [5.997, 9.896, 12.883], [0.0, 0.006, 16.852], [7.99, 1.366, 18.783], [1.995, 2.798, 18.812], [2.002, 4.246, 16.852], [7.99, 11.286, 20.822], [0.0, 1.367, 22.861], [1.995, 2.8, 22.829], [1.992, 4.211, 20.82], [7.99, 5.643, 16.852], [7.99, 7.07, 18.835], [1.99, 8.497, 18.815], [1.942, 9.954, 16.852], [7.99, 5.637, 20.822], [7.99, 7.07, 22.809], [1.99, 8.497, 22.828], [1.998, 9.888, 20.822], [3.995, 0.004, 16.853], [3.995, 1.407, 18.84], [5.995, 2.798, 18.813], [5.988, 4.246, 16.852], [3.995, 11.285, 20.823], [3.995, 1.408, 22.805], [5.995, 2.799, 22.83], [5.998, 4.211, 20.821], [3.995, 5.662, 16.853], [3.995, 7.088, 18.835], [6.0, 8.497, 18.815], [6.048, 9.954, 16.852], [3.995, 5.635, 20.822], [3.995, 7.087, 22.81], [6.0, 8.497, 22.828], [5.992, 9.888, 20.822], [0.0, 0.006, 24.791], [7.99, 1.366, 26.721], [1.995, 2.798, 26.751], [2.002, 4.246, 24.791], [7.99, 11.286, 28.761], [0.0, 1.367, 30.8], [1.995, 2.8, 30.768], [1.992, 4.211, 28.759], [7.99, 5.643, 24.791], [7.99, 7.07, 26.774], [1.99, 8.497, 26.754], [1.942, 9.954, 24.791], [7.99, 5.637, 28.76], [7.99, 7.07, 30.747], [1.99, 8.497, 30.767], [1.998, 9.888, 28.761], [3.995, 0.004, 24.791], [3.995, 1.407, 26.778], [5.995, 2.798, 26.752], [5.988, 4.246, 24.791], [3.995, 11.285, 28.761], [3.995, 1.408, 30.743], [5.995, 2.799, 30.768], [5.998, 4.211, 28.76], [3.995, 5.662, 24.792], [3.995, 7.088, 26.773], [6.0, 8.497, 26.754], [6.048, 9.954, 24.791], [3.995, 5.635, 28.761], [3.995, 7.087, 30.749], [6.0, 8.497, 30.767], [5.992, 9.888, 28.761]]}, "superlattice_after_relaxing": {"cell_A": [[7.99, 0.0, 0.0], [0.0, 11.3, 0.0], [0.0, 0.0, 31.738]], "symbols": ["Si", "Si", "Ge", "Ge", "Ge", "Ge", "Ge", "Si", "Ge", "Ge", "Ge", "Ge", "Ge", "Ge", "Ge", "Si", "Ge", "Ge", "Ge", "Ge", "Ge", "Ge", "Ge", "Ge", "Ge", "Ge", "Ge", "Ge", "Ge", "Ge", "Ge", "Ge", "Si", "Si", "Ge", "Ge", "Ge", "Ge", "Ge", "Si", "Ge", "Ge", "Ge", "Ge", "Ge", "Ge", "Ge", "Si", "Ge", "Ge", "Ge", "Ge", "Ge", "Ge", "Ge", "Ge", "Ge", "Ge", "Ge", "Ge", "Ge", "Ge", "Ge", "Ge", "Zn", "S", "Mg", "S", "Mg", "S", "Mg", "S", "Mg", "S", "Mg", "S", "Mg", "S", "Mg", "S", "Mg", "S", "Mg", "S", "Mg", "S", "Mg", "S", "Mg", "S", "Mg", "S", "Mg", "S", "Mg", "S", "Zn", "S", "Mg", "S", "Mg", "S", "Mg", "S", "Mg", "S", "Mg", "S", "Mg", "S", "Mg", "S", "Mg", "S", "Mg", "S", "Mg", "S", "Mg", "S", "Mg", "S", "Mg", "S", "Mg", "S", "Mg", "S"], "positions_A": [[0.005, 0.158, 1.094], [0.009, 1.662, 2.938], [1.96, 3.086, 3.027], [1.993, 4.341, 0.93], [0.026, 11.547, 4.908], [0.009, 1.646, 6.941], [1.991, 3.095, 6.939], [1.99, 4.48, 4.978], [0.005, 5.746, 1.109], [0.01, 7.344, 2.972], [1.99, 8.782, 3.025], [1.938, 10.043, 0.935], [0.027, 5.873, 4.939], [0.009, 7.323, 6.915], [1.987, 8.767, 6.941], [1.991, 10.152, 4.981], [3.99, 0.084, 1.108], [3.984, 1.693, 2.962], [6.028, 3.054, 2.992], [5.997, 4.353, 0.924], [3.967, 11.526, 4.934], [3.985, 1.671, 6.915], [5.998, 3.064, 6.959], [5.999, 4.477, 4.973], [3.989, 5.739, 1.12], [3.983, 7.356, 2.965], [5.999, 8.748, 2.991], [6.05, 10.052, 0.929], [3.967, 5.871, 4.935], [3.984, 7.33, 6.922], [6.001, 8.735, 6.962], [5.997, 10.148, 4.977], [0.005, 0.285, 8.935], [0.007, 1.655, 10.866], [1.967, 3.07, 10.954], [1.992, 4.492, 8.949], [0.027, 11.559, 12.822], [0.011, 1.503, 14.927], [1.998, 2.932, 14.747], [1.986, 4.503, 12.905], [0.004, 5.912, 8.908], [0.007, 7.316, 10.902], [1.995, 8.746, 10.952], [1.965, 10.176, 8.952], [0.03, 5.904, 12.889], [0.018, 7.192, 14.958], [1.984, 8.625, 14.74], [1.995, 10.174, 12.892], [3.99, 0.26, 8.908], [3.988, 1.672, 10.895], [6.023, 3.045, 10.932], [5.997, 4.492, 8.947], [3.965, 11.554, 12.875], [3.976, 1.518, 14.96], [5.986, 2.894, 14.768], [6.004, 4.504, 12.914], [3.989, 5.904, 8.913], [3.987, 7.315, 10.901], [5.993, 8.721, 10.932], [6.024, 10.175, 8.951], [3.966, 5.895, 12.894], [3.978, 7.214, 14.966], [6.007, 8.583, 14.766], [5.992, 10.172, 12.904], [0.008, -0.05, 16.786], [7.991, 1.141, 18.855], [1.989, 2.542, 18.819], [1.998, 4.057, 16.861], [7.992, 11.043, 20.851], [0.001, 1.126, 22.875], [1.989, 2.559, 22.793], [1.997, 3.984, 20.804], [7.992, 5.489, 16.909], [7.99, 6.841, 18.925], [1.979, 8.249, 18.796], [1.924, 9.78, 16.837], [7.992, 5.392, 20.869], [7.992, 6.827, 22.834], [1.983, 8.249, 22.791], [1.998, 9.65, 20.798], [3.997, -0.179, 16.909], [3.998, 1.181, 18.923], [6.004, 2.545, 18.827], [5.991, 4.052, 16.865], [3.995, 11.042, 20.869], [3.995, 1.174, 22.831], [6.003, 2.557, 22.795], [5.996, 3.986, 20.809], [3.993, 5.501, 16.915], [3.998, 6.874, 18.921], [6.014, 8.253, 18.804], [6.075, 9.777, 16.842], [3.996, 5.407, 20.868], [3.996, 6.852, 22.841], [6.009, 8.248, 22.794], [5.994, 9.653, 20.805], [0.002, -0.247, 24.795], [7.991, 1.113, 26.734], [1.989, 2.544, 26.705], [1.998, 3.999, 24.758], [7.99, 11.026, 28.764], [-0.001, 1.207, 30.803], [2.009, 2.66, 30.705], [1.993, 3.988, 28.665], [7.991, 5.4, 24.804], [7.991, 6.822, 26.785], [1.983, 8.241, 26.719], [1.944, 9.701, 24.762], [7.99, 5.383, 28.758], [7.989, 6.872, 30.728], [1.991, 8.316, 30.727], [1.998, 9.655, 28.691], [3.996, -0.248, 24.801], [3.995, 1.164, 26.784], [6.002, 2.542, 26.702], [5.993, 4.0, 24.757], [3.995, 11.034, 28.759], [3.997, 1.223, 30.726], [5.981, 2.667, 30.701], [5.997, 3.988, 28.658], [3.995, 5.407, 24.803], [3.995, 6.845, 26.778], [6.008, 8.239, 26.716], [6.049, 9.702, 24.762], [3.996, 5.39, 28.753], [3.996, 6.878, 30.74], [5.999, 8.322, 30.723], [5.992, 9.655, 28.684]]}, "run_times": ["r²SCAN+rVV10 relaxation of a strained layer in VASP, 2 runs (32 atoms): 1,968 to 2,198 s each on 16 vCPUs (AMD EPYC, Intel Xeon).", "r²SCAN and HSE06 levels of a strained layer in VASP, 2 runs (32 atoms): 1,231 to 4,660 s each on 16 vCPUs (AMD EPYC).", "r²SCAN levels of a strained layer, without and with spin–orbit coupling, in VASP, 2 runs (32 atoms): 549 to 1,088 s each on 16 vCPUs (AMD EPYC).", "r²SCAN relaxation of the superlattice in VASP (128 atoms): 2,254 s on 60 vCPUs (Intel Xeon)."]}